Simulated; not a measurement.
{"formula": "Sr3Au6Ge2Si", "space_group": "P-3m1", "property": "band gap", "method": {"name": "HSE06, without phonons or spin–orbit coupling", "program": "dft", "known_error": "In our tests HSE06 closed several narrow gaps, of up to 0.3 eV, and an optical one of 0.75 eV. A zero can also be false where the real crystal has a lower symmetry."}, "values": {"band_gap_eV": 0.0, "band_gap_with_spin_orbit_eV": null}, "structure": {"cell": {"a": 6.603, "c": 7.89}, "sites": [["Sr", "1a", 0, 0, 0], ["Sr", "2d", "1/3", "2/3", 0.3037], ["Au", "6i", 0.1787, 0.8213, 0.67], ["Ge", "2d", "1/3", "2/3", 0.8991], ["Si", "1b", 0, 0, 0.5]], "relaxed_in": "r²SCAN", "starting_structure": "a calculated one from the Alexandria database"}, "ground_state": {"method": "r²SCAN", "program": "dft", "energy_above_hull_meV_per_atom": 106, "band_gap_eV": 0.0, "band_gap_with_spin_orbit_eV": 0.0, "magnetic_order": "none"}, "notes_on_the_results": {"notes": ["HSE06 with spin–orbit coupling wasn't run, since so plain a metal would have no gap with it either."]}, "run_times": {"this_property": ["HSE06 single point with band energies (12 atoms, 4×4×4 k-mesh, bands at 5 k-points): 63 s on 16 vCPUs (Intel Xeon)."]}}